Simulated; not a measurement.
{"formula": "Ge4SeS3", "space_group": "P-1", "property": "a dopant's or impurity's charge states, levels and formation energy", "of": {"defect": "In on Ge's site", "site": ["Ge", "2i", 0.3783, 0.2491, 0.8775]}, "series": ["Guests on Ge's site in Ge4SeS3 (P-1)", "In on Ge's site in different crystals"], "results": {"r²SCAN+rVV10": {"method": {"name": "r²SCAN+rVV10 supercell at one k-point, searched from several starting structures in PBEsol, corrected for its size, and set against HSE06's band edges, with the energies of the states that are stable or nearly so from a larger supercell of 144 atoms at four k-points", "program": "VASP 6.6.1 for the supercells and the alignment of the band edges, and our DFT code for the host's permittivities, gap in HSE06 and competing phases, with our own scripts for the search, the relaxations and the size correction", "known_error": "As it's run here, 23 levels of single acceptors were 0.20 eV from measured ones on average, or 48% of their mean depth, and mostly too deep. It gave no value for 1 more, which may be the harder ones. The tests of the method as it's run here weren't blind: the calculation, and our rules for which values count, were refined after results on those cases had been seen, though nothing was fitted to them. With earlier builds and no larger supercell, a blind test missed our pass mark on 15 acceptors, whose depths were 0.20 eV from measured ones on average (75% of the mean depth), and mostly too large. Formation energies were checked only for 8 interstitial 3d metals in Si, and were 0.43 eV (16%) from measured ones on average, and mostly too low.", "formation_energies": "They are VASP's, all raised by 0.01 eV, which is our DFT code's difference from it on single points at a charge of −1, each with its own elements. That is because VASP's PAW files here are lighter."}, "values": {"host_band_gap_in_HSE06_eV": 1.62, "stable_charges": [0, -1], "further_charges_may_be_stable": true, "transition_levels": [{"charges": "0/-1", "above_valence_band_eV": 0.61, "below_conduction_band_eV": 1.01}], "formation_energy_with_fermi_level_at_valence_band_top_eV": {"0": 0.88, "-1": 1.49}, "formation_energy_with_fermi_level_in_mid_gap_eV": 0.68, "growth_for_these_energies": {"favours_the_defect": "most", "chemical_potentials_from_elements_at_0_K_eV": {"In": -1.13, "Ge": 0.0}, "in_equilibrium_with": ["the phases into which the crystal would decompose, in its place", "elemental Ge", "solid GeSe from Alexandria", "solid InGeSe₃ from OQMD"]}, "unpaired_electrons": {"0": 1, "-1": 0}}, "bader_charges": {"method": "Bader's partition of r²SCAN+rVV10's density in our DFT code, on VASP's structures and spins, in units of e. They are usually much smaller than formal charges.", "by_the_cell's_charge": {"+1": {"guest": 1.19, "atom_that_it_replaces": 0.86, "nearest_neighbours": [{"element": "Ge", "count": 2, "mean_charge": 0.81, "in_the_perfect_crystal": 0.83}, {"element": "S", "count": 4, "mean_charge": -0.87, "in_the_perfect_crystal": -0.86}]}, "0": {"guest": 0.97, "atom_that_it_replaces": 0.86, "nearest_neighbours": [{"element": "Ge", "count": 2, "mean_charge": 0.79, "in_the_perfect_crystal": 0.83}, {"element": "S", "count": 3, "mean_charge": -0.89, "in_the_perfect_crystal": -0.86}]}, "−1": {"guest": 0.75, "atom_that_it_replaces": 0.86, "nearest_neighbours": [{"element": "Ge", "count": 2, "mean_charge": 0.78, "in_the_perfect_crystal": 0.83}, {"element": "S", "count": 6, "mean_charge": -0.9, "in_the_perfect_crystal": -0.86}]}}}, "second_code": {"method": "Our DFT code repeated the stable states in r²SCAN+rVV10 as single points on VASP's structures and spins, with its own PAW files and its own energies of the elements. It then searched each for a lower electronic state, with the spin free and the atoms held. The structures, the band edges, any change in a larger supercell and any hydrogen-like estimate are taken from the first calculation, so those aren't checked.", "levels_above_valence_band": {"(0/−1)": {"VASP_eV": 0.61, "dft_eV": 0.63, "difference_as_percent_of_the_gap": 1.0}}, "formation_energy_from_the_elements_in_mid_gap": {"VASP_eV": -0.46, "dft_eV": -0.45, "difference_as_percent": 1.3}, "search_by_charge": {"+1": "It found no state more than 0.05 eV lower.", "0": "It found no state more than 0.05 eV lower.", "−1": "It found no state more than 0.05 eV lower."}}}, "HSE06": {"method": {"name": "HSE06 supercell at one k-point, with the atoms relaxed from where r²SCAN+rVV10 left them after a search in PBEsol, and corrected for its size, with r²SCAN+rVV10's changes of energy in a larger supercell of 144 atoms at four k-points", "program": "Our DFT code, after the semilocal runs in VASP 6.6.1, with our own scripts for the search, the relaxations and the size correction", "known_error": "As it's run here, 22 levels of single acceptors were 0.12 eV from measured ones on average, or 29% of their mean depth. It gave no value for 2 more, which may be the harder ones. The tests of the method as it's run here weren't blind: the calculation, and our rules for which values count, were refined after results on those cases had been seen, though nothing was fitted to them."}, "values": {"host_band_gap_eV": 1.64, "stable_charges": [1, 0, -1], "transition_levels": [{"charges": "+1/0", "above_valence_band_eV": 0.48, "below_conduction_band_eV": 1.15}, {"charges": "0/-1", "above_valence_band_eV": 0.63, "below_conduction_band_eV": 1.01}], "capture_of_a_carrier": {"check_of_the_relaxation_energy": {"method": "r²SCAN+rVV10 in VASP, on its own structures, corrected for each cell's size", "in_the_first_supercell_at_one_k_point_eV": 0.23, "in_144_atoms_with_four_k_points_eV": 0.24}, "charge_before": 0, "captures": "electron", "zero_phonon_line_eV": 1.01, "relaxation_energy_eV": 0.29, "mean_phonon_energy_meV": 27, "huang_rhys_factor": 10.7, "classical_barrier_to_nonradiative_capture_eV": 0.43, "emission_peak_if_radiative_eV": 0.71, "emission_width_at_300_K_eV": 0.3}}}, "DD-RSH-CAM": {"method": {"name": "DD-RSH-CAM supercell at one k-point, with the atoms relaxed from where r²SCAN+rVV10 left them after a search in PBEsol, and corrected for its size, with r²SCAN+rVV10's changes of energy in a larger supercell of 144 atoms at four k-points", "program": "Our DFT code, after the semilocal runs in VASP 6.6.1, with our own scripts for the search, the relaxations and the size correction", "known_error": "As it's run here, 20 levels of single acceptors were 0.53 eV from measured ones on average, or 122% of their mean depth, and mostly too deep. We count that as a miss. It gave no value for 4 more, which may be the harder ones. The tests of the method as it's run here weren't blind: the calculation, and our rules for which values count, were refined after results on those cases had been seen, though nothing was fitted to them."}, "values": {"host_band_gap_eV": 1.57, "stable_charges": [1, 0, -1], "transition_levels": [{"charges": "+1/0", "above_valence_band_eV": 0.5, "below_conduction_band_eV": 1.07}, {"charges": "0/-1", "above_valence_band_eV": 0.63, "below_conduction_band_eV": 0.94}], "capture_of_a_carrier": {"check_of_the_relaxation_energy": {"method": "r²SCAN+rVV10 in VASP, on its own structures, corrected for each cell's size", "in_the_first_supercell_at_one_k_point_eV": 0.23, "in_144_atoms_with_four_k_points_eV": 0.24}, "charge_before": 0, "captures": "electron", "zero_phonon_line_eV": 0.94, "relaxation_energy_eV": 0.27, "mean_phonon_energy_meV": 27, "huang_rhys_factor": 9.9, "classical_barrier_to_nonradiative_capture_eV": 0.42, "emission_peak_if_radiative_eV": 0.67, "emission_width_at_300_K_eV": 0.29}}}}, "formation_energy_from_the_elements_in_mid_gap": {"about": "The guest comes from its element at 0 K, and any atom that it replaces returns to its own, so no compound limits their chemical potentials. The Fermi level is in the middle of HSE06's gap, and each method has its own lowest charge there. The elements have r²SCAN's structures and magnetic orders in each method, but for weak moments and moves worth under 0.05 eV, and any change that r²SCAN found in a larger supercell is added in each. Unless it's noted otherwise, the r²SCAN and rev-vdW-DF2 values are VASP's, shifted by our DFT code's difference from it on single points in r²SCAN. The HSE06 value comes from the same code and supercells as its levels, with no dispersion forces. The rev-vdW-DF2 value comes from single points in VASP on r²SCAN's structures and spins, at each charge within 0.5 eV of the lowest in r²SCAN. HSE06's and rev-vdW-DF2's formation energies haven't been checked against measurements.", "r²SCAN+rVV10": {"program": "VASP, shifted towards our DFT code", "charge": -1, "energy_eV": -0.45}, "HSE06": {"program": "our DFT code", "charge": -1, "energy_eV": -0.28, "by_charge_with_fermi_level_at_valence_band_top_eV": {"+1": -0.57, "0": -0.09, "−1": 0.54}}, "rev-vdW-DF2": {"program": "VASP, shifted towards our DFT code", "charge": -1, "energy_eV": -0.14}, "agreement": {"on_the_sign": "they agree", "spread_eV": 0.31, "spread_as_percent_of_the_mean_size": 107}}, "explaining_quantities": {"about": "These are for the first supercell, and the charges that came out stable, except those whose energy is only an estimate. Each functional relaxes from the last one's structure, and stops once it's predicted to gain under 8 meV more (16 in r²SCAN, after its first step), so distances may be a few hundredths of an Å off its own minimum, or still the last one's. One k-point can split bonds that should be equal, by as much as 6% for a soft centre in a narrow gap, and so a splitting of that size doesn't show a real distortion. A guest's move off its site may be false too. Orbitals are Kohn–Sham ones at the supercell's one k-point, which misses the band edges, and count from that functional's own valence-band top with no correction for the cell's charge, so they aren't transition levels. The nearest atoms needn't all be bonded.", "host_band_edges_on_r²SCAN+rVV10's_structure_with_the_mean_potentials_aligned": {"r²SCAN+rVV10": {"valence_band_top_eV": 0.0, "conduction_band_bottom_eV": 1.24}, "HSE06": {"valence_band_top_eV": -0.19, "conduction_band_bottom_eV": 1.43}}, "host_static_permittivity_in_r²SCAN_principal_values": [16.8, 17.2, 20.9], "r²SCAN+rVV10": {"moments_and_shares": "within VASP's atomic spheres", "nearest_atoms_of_the_replaced_atom_Å": {"S": [2.44, 2.44, 2.45]}, "by_charge": {"+1": {"is_settled": false, "nearest_atoms_Å": {"S": [2.56, 2.56, 2.66, 2.93], "Ge": [3.02, 3.05]}, "guest_off_its_site_Å": 0.52, "largest_move_of_a_host_atom_Å": 0.33, "the_cell's_moment_μB": 0, "highest_filled_orbital": {"eV": -0.23, "percent_on_the_guest": 0}, "lowest_empty_orbital": {"eV": 0.56, "percent_on_the_guest": 25}}, "0": {"no_atom_moved_in_this_functional": true, "nearest_atoms_Å": {"S": [2.63, 2.64, 2.67, 3.25], "Ge": [3.16, 3.18]}, "guest_off_its_site_Å": 0.22, "largest_move_of_a_host_atom_Å": 0.17, "the_cell's_moment_μB": 1, "moment_on_the_guest_μB": 0.21, "highest_filled_orbital": {"eV": 0.13, "percent_on_the_guest": 23}, "lowest_empty_orbital": {"eV": 0.5, "percent_on_the_guest": 30}}, "-1": {"nearest_atoms_Å": {"S": [2.74, 2.74, 2.76, 3.26, 3.33, 3.34], "Ge": [3.08, 3.08]}, "guest_off_its_site_Å": 0.31, "largest_move_of_a_host_atom_Å": 0.17, "the_cell's_moment_μB": 0, "highest_filled_orbital": {"eV": 0.24, "percent_on_the_guest": 27}, "lowest_empty_orbital": {"eV": 1.38, "percent_on_the_guest": 1}}}}, "HSE06": {"moments_and_shares": "Hirshfeld's and Voronoi's, in our DFT code", "nearest_atoms_of_the_replaced_atom_Å": {"S": [2.43, 2.44, 2.44]}, "by_charge": {"+1": {"nearest_atoms_Å": {"S": [2.55, 2.55, 2.63, 2.92], "Ge": [3.05, 3.08]}, "guest_off_its_site_Å": 0.53, "largest_move_of_a_host_atom_Å": 0.36, "the_cell's_moment_μB": 0, "highest_filled_orbital": {"eV": -0.23, "percent_on_the_guest": 0}, "lowest_empty_orbital": {"eV": 0.98, "percent_on_the_guest": 22}}, "0": {"nearest_atoms_Å": {"S": [2.61, 2.61, 2.65, 3.22], "Ge": [3.17, 3.18]}, "guest_off_its_site_Å": 0.23, "largest_move_of_a_host_atom_Å": 0.16, "the_cell's_moment_μB": 1, "moment_on_the_guest_μB": 0.3, "highest_filled_orbital": {"eV": 0.22, "percent_on_the_guest": 22}, "lowest_empty_orbital": {"eV": 0.92, "percent_on_the_guest": 26}}, "-1": {"nearest_atoms_Å": {"S": [2.75, 2.75, 2.77, 3.27, 3.34, 3.35], "Ge": [3.11, 3.13]}, "guest_off_its_site_Å": 0.3, "largest_move_of_a_host_atom_Å": 0.19, "the_cell's_moment_μB": 0, "highest_filled_orbital": {"eV": 0.27, "percent_on_the_guest": 24}, "lowest_empty_orbital": {"eV": 1.78, "percent_on_the_guest": 1}}}}, "DD-RSH-CAM": {"moments_and_shares": "Hirshfeld's and Voronoi's, in our DFT code", "nearest_atoms_of_the_replaced_atom_Å": {"S": [2.44, 2.44, 2.45]}, "by_charge": {"+1": {"nearest_atoms_Å": {"S": [2.56, 2.56, 2.65, 2.92], "Ge": [3.04, 3.07]}, "guest_off_its_site_Å": 0.53, "largest_move_of_a_host_atom_Å": 0.34, "the_cell's_moment_μB": 0, "highest_filled_orbital": {"eV": -0.22, "percent_on_the_guest": 0}, "lowest_empty_orbital": {"eV": 1.0, "percent_on_the_guest": 21}}, "0": {"nearest_atoms_Å": {"S": [2.62, 2.62, 2.67, 3.21], "Ge": [3.15, 3.17]}, "guest_off_its_site_Å": 0.24, "largest_move_of_a_host_atom_Å": 0.16, "the_cell's_moment_μB": 1, "moment_on_the_guest_μB": 0.28, "highest_filled_orbital": {"eV": 0.23, "percent_on_the_guest": 22}, "lowest_empty_orbital": {"eV": 0.92, "percent_on_the_guest": 25}}, "-1": {"nearest_atoms_Å": {"S": [2.74, 2.74, 2.77, 3.26, 3.34, 3.35], "Ge": [3.11, 3.12]}, "guest_off_its_site_Å": 0.29, "largest_move_of_a_host_atom_Å": 0.19, "the_cell's_moment_μB": 0, "highest_filled_orbital": {"eV": 0.27, "percent_on_the_guest": 23}, "lowest_empty_orbital": {"eV": 1.73, "percent_on_the_guest": 1}}}}}, "structure": {"host": {"relaxed_in": "r²SCAN+rVV10", "relaxed_by": "our DFT code", "cell": {"a": 5.773, "b": 5.773, "c": 11.269, "alpha": 101.96, "beta": 101.63, "gamma": 101.46}, "sites": [["Ge", "2i", 0.1141, 0.2519, 0.1172], ["Ge", "2i", 0.2436, 0.6238, 0.6297], ["Ge", "2i", 0.2426, 0.8629, 0.371], ["Ge", "2i", 0.3783, 0.2491, 0.8775], ["Se", "2i", 0.299, 0.2985, 0.3499], ["S", "2i", 0.1939, 0.2135, 0.657], ["S", "2i", 0.2077, 0.6946, 0.1495], ["S", "2i", 0.2966, 0.8087, 0.8512]], "starting_structure": "an ordered model of a disordered alloy, made by putting other elements into a structure from the Materials Project or the Crystallography Open Database and relaxing it with the learned potential PET-OMat"}, "defect_in_r²SCAN+rVV10": {"supercell_vectors_Å": [[2.353, -11.303, 0.0], [-11.546, -0.059, -0.001], [-3.515, 2.827, -10.665]], "the_16_nearest_atoms_from_the_guest_by_charge_Å": {"+1, not settled": [["S", 2.4, 0.59, -0.67], ["S", 0.0, -2.47, -0.68], ["S", -0.66, 0.55, -2.52], ["S", 1.31, -1.08, 2.39], ["Ge", -2.19, -0.41, 2.03], ["Ge", -0.02, 2.23, 2.09], ["Ge", -2.37, -2.77, -0.42], ["S", -1.25, 3.38, -0.77], ["S", -3.56, 0.55, -0.83], ["Ge", 2.24, 2.97, -0.4], ["S", -2.36, 1.92, 2.47], ["Ge", 2.69, 0.2, -3.08], ["Ge", 0.38, -2.72, -3.09], ["Ge", 3.67, -0.58, 2.03], ["Ge", -0.79, 2.88, -3.08], ["Ge", -2.94, 0.16, -3.13]], "0": [["S", 2.56, 0.44, -0.46], ["S", 0.15, -2.59, -0.46], ["S", -0.53, 0.41, -2.59], ["Ge", -2.05, -0.66, 2.3], ["Ge", 0.22, 2.1, 2.37], ["S", 1.4, -1.19, 2.68], ["S", -1.04, 3.21, -0.54], ["S", -3.37, 0.37, -0.58], ["Ge", -2.21, -2.92, -0.17], ["Ge", 2.4, 2.81, -0.16], ["S", -2.15, 1.73, 2.7], ["Ge", 2.88, 0.08, -2.84], ["Ge", 0.51, -2.88, -2.83], ["Ge", -0.64, 2.79, -2.91], ["Ge", -2.87, 0.02, -2.94], ["Ge", -3.42, 2.78, -0.21]], "-1": [["S", 2.67, 0.33, -0.54], ["S", 0.23, -2.68, -0.54], ["S", -0.46, 0.33, -2.71], ["Ge", 0.35, 2.01, 2.3], ["Ge", -2.0, -0.79, 2.21], ["S", 1.45, -1.25, 2.64], ["S", -3.27, 0.27, -0.57], ["S", -0.97, 3.14, -0.59], ["Ge", 2.51, 2.68, -0.22], ["S", -2.03, 1.61, 2.61], ["Ge", -2.11, -3.02, -0.23], ["Ge", -0.58, 2.69, -2.97], ["Ge", -2.79, -0.06, -2.97], ["Ge", 2.99, 0.0, -2.88], ["Ge", 0.58, -2.95, -2.88], ["Ge", -3.32, 2.69, -0.22]]}}}, "notes": {"on all the methods": ["Charges from +1 to −1 were calculated, in a supercell of 64 atoms whose images lie 11.5 Å apart. There, at one mean-value k-point, away from Γ, VASP relaxed 55 defect structures with PBEsol, and then, with r²SCAN+rVV10, the best at each charge that the defect held. A relaxation stops, often at its first step in the second functional, once it is predicted to gain under 4 meV more in the first or 8 meV in the second (16 after its first step), and that gain is counted. One that runs out of steps may have up to 50 meV left. The size correction (after Kumagai and Oba) uses a static permittivity of 17 to 21 by axis. Of the structures in PBEsol, 20 began from random distortions on the reported site, at charges of +1, 0 and −1. Where PBEsol left other forms near the best there, the lowest few were relaxed in r²SCAN+rVV10 too. Last, two in PBEsol began from the best structure of a nearby charge. That stage found no clearly lower state that is counted. Each of three sites of Ge had its own search through the charges. The numbers here are for the site Ge4, on which the defect costs least in r²SCAN+rVV10, to within 0.05 eV, at a charge of 0. Of the four sites that Ge has, only three were calculated.", "The levels on the other sites are only for information, and are from r²SCAN+rVV10's energies in the first supercell, counted from HSE06's valence-band top. On Ge1 it costs 0.03 eV more in mid-gap, and has (+1/0) at 0.48 eV; (0/−1) at 0.65 eV. On Ge3 it costs 0.10 eV more in mid-gap, and has (0/−1) at 0.63 eV, though not all of that is settled.", "Only the nearest neighbours are listed, so longer bonds may be left out.", "An element's sites are numbered in the order in which the structure lists them.", "Every value leaves out spin–orbit coupling, which in r²SCAN+rVV10 hardly changes the host's gap.", "The host was relaxed with its symmetry kept. On a coarser k-mesh that both codes took, VASP's gap with the supercell's PAW files differs from our DFT code's in HSE06 by +0.005 eV (+0.3%), and in DD-RSH-CAM by +0.045 eV (+2.9%). The conduction-band bottom is set by our DFT code's gap, so depths below it from VASP's cells would change by as much against VASP's own.", "DD-RSH-CAM's share of exact exchange comes from the electronic permittivity in r²SCAN, and wasn't made self-consistent. Fitted to the screening in the random-phase approximation on r²SCAN's bands, its inverse range is 1.26 Å⁻¹.", "The search can still miss a lower structure. In 91 settled defects of a random sample, twelve further random starting structures at each charge that they held lowered the least energy at some Fermi level by over 0.1 eV in 11, in r²SCAN's first supercell. The median of those falls was 0.4 eV (17% of the gap), and the largest 1.9 eV. Counting unstable charges too, 27 of 424 states fell by over 0.1 eV. This record's values include no such further random structures.", "To scale any error here, 0.1 eV is 6.2% of this crystal's gap in HSE06. The tests and other runs of ours that the methods' notes cite mostly used earlier builds of the programs."], "on r²SCAN+rVV10": ["Aligned by the mean electrostatic potential, HSE06's valence-band top lies 0.19 eV below r²SCAN+rVV10's, and its conduction-band bottom 0.19 eV above r²SCAN+rVV10's, whose gap is 1.24 eV with the supercell's settings. Unless it is said below, a deep level stays put while those edges move, so its depth changes by that edge's shift.", "With r²SCAN+rVV10, VASP also relaxed the states that are stable or nearly so in a larger supercell, of 144 atoms whose images lie 15.3 Å apart, and corrected them likewise. That changed their energies by +0.04 eV at +1, +0.02 eV at 0, +0.02 eV at 0 with the hole trapped and −0.01 eV at −1. In that cell they and the perfect crystal were last relaxed with four k-points in place of one, which by itself changed their energies by up to 0.04 eV, except that a state with a trapped or a widely spread carrier kept one, and takes that change from a state without it. The results include those changes, while the structures and the relaxation that follows a capture are the first cell's. Any other charge takes the change of the nearest one that was repeated without a trapped carrier. Counting from the valence-band top, the first cell alone gave (+1/0) at 0.45 eV; (0/−1) at 0.64 eV. Not all of that is settled.", "It isn't clear whether one of its orbitals shifts with a band edge from r²SCAN to HSE06, which leaves its donor level (between 1.19 and 1.62 eV below the conduction-band bottom) unsettled.", "At a charge of −1, it has 6 S at 2.74 to 3.34 Å and 2 Ge at 3.08 Å, where Ge had 6 S at 2.44 to 3.42 Å, and lies 0.3 Å off the site. At a charge of 0, with one unpaired electron and 31% of the atoms' spin on one In, it has 3 S at 2.63 to 2.67 Å and 2 Ge at 3.17 Å, where Ge had 3 S at 2.44 Å. At a charge of +1, it has 4 S at 2.56 to 2.93 Å and 2 Ge at 3.02 to 3.05 Å, where Ge had 3 S at 2.44 Å, and lies 0.5 Å off the site.", "These energies put the crystal 27 meV per atom above its competing phases of other formulas, which is within the functional's error, so it is taken as level with them, which narrows the chemical potentials' range or fixes them.", "The atoms then move, by 2.6 amu^½ Å in mass-weighted distance, and give 0.23 eV to phonons, so the emission peaks at 0.78 eV. Of that relaxation, 0.07 eV is the correction for the cell's size, mostly for the ions' polarisation beyond it. The motion and its forces are only those within the cell. By the forces that set off that motion, the phonons' mean energy is 26 meV, and so the Huang–Rhys factor is 8.6. That makes the band 0.18 eV wide at half its height in the cold, and 0.27 eV at 300 K. The two states' parabolas cross 0.67 eV up, which is the classical barrier to capture without light. Any error in HSE06's gap passes into these energies. Stiff modes rule the phonons' mean energy, so the Huang–Rhys factor is a lower bound. In our tests of an earlier version of this method in GaN, emission peaks were 0.15 to 0.9 eV too low, or 4 to 26% of its gap.", "The energy at a charge of +1 turns on whether one of its orbitals shifts with a band edge from r²SCAN to HSE06, so neither that nor its levels are settled. Whether a charge more positive than 0 is stable isn't known, since that turns on an energy that this method can't give.", "These numbers aren't settled, and are only for information. With the Fermi level at the valence-band top, the formation energy came out at 0.45 eV at a charge of +1. Counted from the valence-band top, the runs put the level (+1/0) at 0.42 eV.", "With the Fermi level less than 0.13 eV below the conduction-band bottom its energy is below zero, so it would form until it had pushed the Fermi level back.", "The chemical potentials rest on energies at 0 K in r²SCAN+rVV10, by our DFT code, of the elements, the host and any competing phases, each relaxed within its symmetry and searched for lower magnetic states in small cells. Those phases were picked from lists of known and predicted crystals by earlier calculations and learned potentials' estimates, so one may have been missed. Unmeasured cells that seem to be only the host with a little of the guest weren't counted.", "The potentials depend on a compound of which our lists have no measured structure. If it isn't really so stable, the defect would usually cost less."], "on HSE06": ["Our DFT code then relaxed the perfect cell and four of the defect's structures in HSE06, on the same lattice but without dispersion forces. The perfect cell's atoms moved by up to 0.02 Å, which gained 0.02 eV, and the defect's structures were given the same moves beforehand. The valence-band top and the gap of 1.64 eV are HSE06's by our DFT code for the crystal's own cell, whose atoms were relaxed likewise, but on a k-mesh and with its symmetry kept. That widened the gap by 0.02 eV.", "At each structure's end our DFT code searched for a lower electronic state, with the net spin free. The atoms were held in that search, so it can miss a state that is lower only once they have moved. For the states that count it found none more than 0.03 eV lower.", "With r²SCAN+rVV10, VASP also relaxed the states that are stable or nearly so in a larger supercell, of 144 atoms whose images lie 15.3 Å apart, and corrected them likewise. That changed their energies by +0.04 eV at +1, +0.02 eV at 0 and −0.01 eV at −1. In that cell they and the perfect crystal were last relaxed with four k-points in place of one, which by itself changed their energies by up to 0.04 eV, except that a state with a trapped or a widely spread carrier kept one, and takes that change from a state without it. HSE06 wasn't run in that cell, and its energies at those charges are given the same changes. Any other charge takes the change of the nearest one that was repeated without a trapped carrier. Where its own hole is spread and not trapped, that state takes the change of the one without it.", "Counting from the valence-band top, the study from r²SCAN+rVV10's energies, in HSE06's gap of 1.62 eV on r²SCAN's structure, has (+1/0) at 0.42 eV; (0/−1) at 0.61 eV. Not all of that study's levels are settled.", "At a charge of −1, it has 5 S at 2.75 to 3.34 Å and 2 Ge at 3.12 Å, where Ge had 5 S at 2.43 to 3.43 Å, and lies 0.3 Å off the site. At a charge of 0, with one unpaired electron, it has 3 S at 2.61 to 2.65 Å and 2 Ge at 3.18 Å, where Ge had 3 S at 2.43 Å and 1 Ge at 3.37 Å. At a charge of +1, it has 4 S at 2.55 to 2.92 Å and 2 Ge at 3.05 to 3.08 Å, where Ge had 3 S at 2.43 Å, and lies 0.5 Å off the site.", "The defect's own relaxation in HSE06 gained 0.01 eV at +1, 0.01 eV at 0 and 0.01 eV at −1.", "The atoms then move, by 2.8 amu^½ Å in mass-weighted distance, and give 0.29 eV to phonons, so the emission peaks at 0.71 eV. Of that relaxation, 0.07 eV is the correction for the cell's size, mostly for the ions' polarisation beyond it. The motion and its forces are only those within the cell. By the forces that set off that motion, the phonons' mean energy is 27 meV, and so the Huang–Rhys factor is 11. That makes the band 0.21 eV wide at half its height in the cold, and 0.30 eV at 300 K. The two states' parabolas cross 0.43 eV up, which is the classical barrier to capture without light. Any error in HSE06's gap passes into these energies. Stiff modes rule the phonons' mean energy, so the Huang–Rhys factor is a lower bound. This hybrid's light, as it's calculated here, wasn't checked against measurement.", "The charge 0 is stable by only 0.08 eV, which is within this method's error, so it may not be stable at all."], "on DD-RSH-CAM": ["Our DFT code then relaxed the perfect cell and four of the defect's structures in DD-RSH-CAM, on the same lattice but without dispersion forces. The perfect cell's atoms moved by up to 0.01 Å, which gained 0.01 eV, and the defect's structures were given the same moves beforehand. The valence-band top and the gap of 1.57 eV are DD-RSH-CAM's by our DFT code for the crystal's own cell, whose atoms were relaxed likewise, but on a k-mesh and with its symmetry kept. That widened the gap by 0.01 eV. DD-RSH-CAM's share of exact exchange falls from 100% at short range to 9% at long range, which is the inverse of the crystal's electronic permittivity, and is half way between at 0.4 Å.", "At each structure's end our DFT code searched for a lower electronic state, with the net spin free. The atoms were held in that search, so it can miss a state that is lower only once they have moved. For the states that count it found none more than 0.03 eV lower.", "With r²SCAN+rVV10, VASP also relaxed the states that are stable or nearly so in a larger supercell, of 144 atoms whose images lie 15.3 Å apart, and corrected them likewise. That changed their energies by +0.04 eV at +1, +0.02 eV at 0 and −0.01 eV at −1. In that cell they and the perfect crystal were last relaxed with four k-points in place of one, which by itself changed their energies by up to 0.04 eV, except that a state with a trapped or a widely spread carrier kept one, and takes that change from a state without it. DD-RSH-CAM wasn't run in that cell, and its energies at those charges are given the same changes. Any other charge takes the change of the nearest one that was repeated without a trapped carrier. Where its own hole is spread and not trapped, that state takes the change of the one without it.", "As the Fermi level rises through the gap, the defect's charge goes from +1 to 0, then −1. (+1/0) lies 0.50 eV above the valence-band top and 1.07 eV below the conduction-band bottom. (0/−1) lies 0.63 eV above the valence-band top and 0.94 eV below the conduction-band bottom.", "Counting from the valence-band top, the study from r²SCAN+rVV10's energies, in HSE06's gap of 1.6 eV, has (+1/0) at 0.42 eV; (0/−1) at 0.61 eV. Not all of that study's levels are settled.", "At a charge of −1, it has 5 S at 2.74 to 3.34 Å and 2 Ge at 3.11 Å, where Ge had 5 S at 2.43 to 3.43 Å, and lies 0.3 Å off the site. At a charge of 0, with one unpaired electron, it has 3 S at 2.62 to 2.67 Å and 2 Ge at 3.16 Å, where Ge had 3 S at 2.44 Å and 1 Ge at 3.36 Å. At a charge of +1, it has 4 S at 2.56 to 2.92 Å and 2 Ge at 3.04 to 3.07 Å, where Ge had 3 S at 2.44 Å, and lies 0.5 Å off the site.", "The defect's own relaxation in DD-RSH-CAM gained 0.01 eV at +1, 0.01 eV at 0 and 0.01 eV at −1.", "At a charge of 0 the defect can capture an electron from the conduction-band bottom, which frees 0.94 eV. The atoms then move, by 2.7 amu^½ Å in mass-weighted distance, and give 0.27 eV to phonons, so the emission peaks at 0.67 eV. Of that relaxation, 0.07 eV is the correction for the cell's size, mostly for the ions' polarisation beyond it. The motion and its forces are only those within the cell. By the forces that set off that motion, the phonons' mean energy is 27 meV, and so the Huang–Rhys factor is 9.9. That makes the band 0.20 eV wide at half its height in the cold, and 0.29 eV at 300 K. The two states' parabolas cross 0.42 eV up, which is the classical barrier to capture without light. Any error in DD-RSH-CAM's gap passes into these energies. Stiff modes rule the phonons' mean energy, so the Huang–Rhys factor is a lower bound. This hybrid's light, as it's calculated here, wasn't checked against measurement.", "The charge 0 is stable by only 0.07 eV, which is within this method's error, so it may not be stable at all."]}, "run_times": ["HSE06 single point, with a search for lower states, in our DFT code, 2 runs (64 atoms): 112 to 176 s each on 8 vCPUs (AMD EPYC, Intel Xeon).", "HSE06 relaxation, with a search for lower states, in our DFT code, 5 runs (64 atoms): 109 to 1,097 s each on 8 vCPUs (AMD EPYC, Intel Xeon).", "HSE06 band edges of the host in our DFT code, 2 runs (16 atoms): 18 to 26 s each on 16 vCPUs (AMD EPYC).", "HSE06 relaxation of the host's own cell in our DFT code (16 atoms): 64 s on 8 vCPUs (Intel Xeon).", "DD-RSH-CAM single point, with a search for lower states, in our DFT code, 2 runs (64 atoms): 197 to 337 s each on 8 vCPUs (AMD EPYC, Intel Xeon).", "DD-RSH-CAM relaxation, with a search for lower states, in our DFT code, 5 runs (64 atoms): 144 to 1,378 s each on 8 vCPUs (AMD EPYC, Intel Xeon).", "DD-RSH-CAM band edges of the host in our DFT code, 2 runs (16 atoms): 22 to 32 s each on 16 vCPUs (AMD EPYC).", "DD-RSH-CAM relaxation of the host's own cell in our DFT code (16 atoms): 215 s on 8 vCPUs (Intel Xeon).", "HSE06 single point of a reference in our DFT code, 2 runs (1 to 2 atoms): 15 to 16 s each on 8 vCPUs (AMD EPYC).", "r²SCAN+rVV10 single point, with a search for lower states, in our DFT code, 4 runs (64 atoms): 55 to 96 s each on 8 vCPUs (AMD EPYC).", "r²SCAN+rVV10 single point of a reference in our DFT code, 2 runs (1 to 2 atoms): 3 s each on 8 vCPUs (AMD EPYC)."]}